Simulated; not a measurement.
{"formula": "Na2PtSe2", "space_group": "Cmc2_1", "property": "point defect", "of": {"defect": "interstitial Pt"}, "method": {"name": "HSE06 supercell at one k-point, with the atoms held where r²SCAN left them after a search in PBEsol, and corrected for its size", "program": "VASP 6.6.1, with our DFT code for the band gap and the permittivities, our DFT code for the step to the valence-band top, and pydefect 0.10.1 for the correction", "known_error": "This sort of defect wasn't checked systematically, but donors' levels deeper than 0.1 eV were 0.3 eV from measured ones on average, and anion vacancies' 0.5 eV. Any check of this hybrid's levels against measurement, here or in the notes, used r²SCAN's step from the supercell's highest filled level to the valence-band top. None was repeated with the hybrid's own step, which is used here. That step is calculated in our DFT code, and is taken to be the same in VASP."}, "notes": ["Charges from +4 to 0 were calculated, in a supercell of 50 atoms whose images lie 10.7 Å apart. There, at one mean-value k-point, away from Γ, VASP relaxed nine defect structures with PBEsol, and then, with r²SCAN, the best at each charge that the defect held. A relaxation stops, often at its first step in the second functional, once it is predicted to gain under 4 meV more in the first or 8 meV in the second, and that gain is counted. One that runs out of steps may have up to 50 meV left. The size correction (after Kumagai and Oba) uses a static permittivity of 7.9 to 16.2 by axis.", "Each charge's spin was chosen at a k-point that splits degenerate levels, and in PBEsol unless another came close there, so a higher one may be the true one. Only its likeliest places were calculated, so a lower one may have been missed. Only the nearest neighbours are listed, so longer bonds may be left out.", "The remaining notes are on the crystal's structure and ground state.", "The gap in r²SCAN is typically 20 to 30% too narrow, by our tests."], "caution": "Some of these results are doubtful; see the notes after them.", "structure": {"cell": {"a": 3.709, "b": 10.748, "c": 11.309}, "sites": [["Na", "4a", 0, 0.0618, 0], ["Na", "4a", 0, 0.3253, 0.2287], ["Pt", "4a", 0, 0.3632, 0.882], ["Se", "4a", 0, 0.0511, 0.2611], ["Se", "4a", 0, 0.2225, 0.503]], "relaxed_in": "r²SCAN", "starting_structure": "a calculated one from the Materials Project"}, "values": {"host_band_gap_eV": 1.83, "stable_charges": [1, 0], "further_charges_may_be_stable": true, "transition_levels": [{"charges": "+1/0", "above_valence_band_eV": 0.43, "below_conduction_band_eV": 1.4}]}, "ground_state": {"method": "r²SCAN", "program": "our DFT code", "energy_above_hull_meV_per_atom": 0, "magnetic_order": "none"}, "notes_on_the_results": {"notes": ["VASP then ran HSE06 on three of the defect's structures and on the perfect cell, with the atoms held. Those are the states that were stable in r²SCAN or might become so, with any other spin that lay lowest in PBEsol but that neither of the two could hold, and the hybrid hasn't tested any other charge. The valence-band top is the perfect cell's highest level, moved by HSE06's own step from its k-point to the true top, and the gap of 1.8 eV is HSE06's by our DFT code. These values leave out spin–orbit coupling, which narrows the ground state's gap by 0.02 eV. The step from the perfect cell's highest filled level to the valence-band top is 0.20 eV, by two HSE06 runs in our DFT code on r²SCAN's structures: the perfect supercell at its one k-point, and the crystal's own cell on a k-mesh. Having only one k-point shifts that level, usually downwards through the exact exchange, and counting the step from it cancels that error.", "As the Fermi level rises through the gap, the defect's charge goes from +1 to 0. (+1/0) lies 0.43 eV above the valence-band top and 1.40 eV below the conduction-band bottom. No negative state was found to be stable in the gap.", "Counting from the valence-band top, the study from r²SCAN's energies, in the same gap, has (+2/+1) at 0.08 eV; (+1/0) at 0.58 eV.", "At a charge of +1, with one unpaired electron and 55% of the atoms' spin on two Pt, it has 3 Se at 2.32 to 2.57 Å and 1 Pt at 2.74 Å. At a charge of 0, it has 3 Se at 2.33 to 2.60 Å and 2 Na at 2.83 Å.", "Where Pt has a partly filled d or f shell, its levels are less sure, since its structures and spins come from semilocal functionals, and a hybrid too can misplace such a shell. No run was made at a negative charge, since the search stops where PBEsol shows no level of the defect's own for more electrons, so such a state isn't ruled out.", "The remaining notes are on the crystal's structure and ground state.", "An estimate puts this formula's other structure higher. It rests on a stored DFT result in our DFT code's r²SCAN+rVV10, shifted by a fit to the scale of our DFT code's r²SCAN. Only the shift depends on a structure that a learned potential relaxed."]}, "run_times": {"this_property": ["Our DFT code, r²SCAN single point (10 atoms, 48 k-points): 9 s on 4 vCPUs (AMD EPYC).", "Our DFT code, HSE06 single point with band energies (10 atoms, 96 k-points, bands at 4 k-points): 2.0 min on 16 vCPUs (AMD EPYC).", "Our DFT code, r²SCAN single point with band energies (10 atoms, 96 k-points, bands at 4 k-points): 14 s on 4 vCPUs (AMD EPYC).", "Our DFT code, r²SCAN DFPT Γ-point phonons, permittivity and Born charges with their ground state (10 atoms, 80 k-points, further k-points of its own for the field's response): 51 s on 16 vCPUs (AMD EPYC).", "pydefect, finite-size charge corrections, 11 runs: 2 to 4 s each on 4 vCPUs, summing to 24 s.", "Our DFT code, HSE06 single point of the perfect supercell for the step to the valence-band top (50 atoms, 1 k-point): 40 s on 16 vCPUs (Intel Xeon).", "Our DFT code, HSE06 single point with band edges for the step to the valence-band top (10 atoms, 105 k-points): 65 s on 16 vCPUs (Intel Xeon).", "Its runs, timed or not, include those on the perfect crystal, and the semilocal search for the defect's structures."]}}